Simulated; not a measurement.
{"formula": "C14H10O10", "space_group": "P-1", "property": "band gap", "method": {"name": "HSE06, without phonons or spin–orbit coupling, but for the values that name the coupling", "program": "dft", "known_error": ""}, "notes": ["HSE06's band edges were sought on its k-mesh, at points where the ground state's bands lie at or near their edges, and where its own levels pointed to a narrower gap. So a place that symmetry doesn't fix is usually taken from those bands, and is only rough.", "Coordinates of k are in the reciprocal axes of the conventional cell."], "structure": {"cell": {"a": 4.589, "b": 7.518, "c": 9.138, "alpha": 101.46, "beta": 96.13, "gamma": 103.98}, "sites": [["C", "2i", 0.0451, 0.4734, 0.2847], ["C", "2i", 0.0592, 0.362, 0.7028], ["C", "2i", 0.0679, 0.6785, 0.8391], ["C", "2i", 0.2814, 0.3567, 0.8163], ["C", "2i", 0.286, 0.6683, 0.9537], ["C", "2i", 0.3923, 0.5071, 0.9417], ["C", "2i", 0.3948, 0.817, 0.0894], ["H", "2i", 0.0164, 0.1974, 0.1509], ["H", "2i", 0.2307, 0.7716, 0.4798], ["H", "2i", 0.2663, 0.1025, 0.4451], ["H", "2i", 0.3251, 0.3638, 0.3899], ["H", "2i", 0.4002, 0.0858, 0.2951], ["O", "2i", 0.0544, 0.7867, 0.4147], ["O", "2i", 0.2602, 0.4823, 0.3985], ["O", "2i", 0.305, 0.9585, 0.1187], ["O", "2i", 0.3875, 0.1996, 0.8024], ["O", "2i", 0.4242, 0.1682, 0.3974]], "relaxed_in": "r²SCAN+rVV10", "starting_structure": "a measured one from the Crystallography Open Database"}, "values": {"band_gap_eV": 2.75, "gap_type": "indirect", "valence_top_at": "near k = (0.33, 0.03, −0.42)", "conduction_bottom_at": "zone-boundary point k = (0.5, 0, 0)", "least_direct_gap_eV": 2.8, "least_direct_gap_at": "zone-boundary point k = (0.5, 0, 0)", "band_gap_with_spin_orbit_eV": 2.75}, "ground_state": {"method": "r²SCAN+rVV10", "program": "dft", "energy_above_hull_meV_per_atom": 151, "band_gap_eV": 2.15, "magnetic_order": "none"}, "notes_on_the_results": {"notes": ["Spin–orbit coupling doesn't change the gap in r²SCAN on this structure, and so is taken not to change HSE06's."]}, "run_times": {"this_property": ["HSE06 single point with band energies (34 atoms, 40 k-points, bands at 5 k-points): 37 s on 16 vCPUs (Intel Xeon).", "r²SCAN single point, 2 runs (34 atoms): 5 s (36 k-points) and 7 s (160 k-points) on 16 vCPUs.", "r²SCAN single point with band energies, 2 runs (34 atoms, 36 k-points): 9 s (bands at 38 k-points) and 14 s (bands at 134 k-points) on 16 vCPUs (Intel Xeon).", "r²SCAN+SOC single point with band energies (34 atoms, 36 k-points, with a search for the band edges over many further k-points): 16 s on 16 vCPUs (Intel Xeon).", "Together these used 23 vCPU-minutes.", "Of these, the runs added for a study of the band edges with spin–orbit coupling (methods run: r²SCAN, r²SCAN+SOC) used 14 vCPU-minutes.", "A calculation may also rest on runs that weren't added for it."]}}